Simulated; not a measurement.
{"step": "SiH4* → SiH3* + H*", "face": "CsCl-type RuSi(110)", "about": "Part of a network of reactions for the thermal atomic layer deposition of RuSi on itself. The slab was cut from the crystal at rev-vdW-DF2's lattice (a = 2.931 Å), and is 6.3 Å thick, with its lowest 50% of atoms held and Ru and Si outermost. In rev-vdW-DF2 it had the lowest surface energy of 8 endings of 5 low-index faces that aren't polar, each in its smallest cell, at chemical potentials midway between those of the film's equilibria with its two neighbouring solids. In rev-vdW-DF2's tests of this slab with Cl, CO and an adatom, a finer k-mesh than the energies' moved an energy of adsorption by up to 0.03 eV (1.5%), a wider cell (where the site was the same) by 0.02 eV (1.1%), and more held layers by 0.04 eV (2.2%), where the percentages are of those energies' mean size. The film is taken to be this form of the crystal, though it may grow in another, or be amorphous.", "method": "Plane-wave PAW DFT in our DFT code. rev-vdW-DF2 made the structures and vibrations, from starts that learned potentials proposed, and r²SCAN+rVV10, optB88-vdW and RPBE are single points on those structures. optB88-vdW is close kin to rev-vdW-DF2, so their agreement shows little, and RPBE has no dispersion, so it binds large fragments too weakly. A star marks what is adsorbed. Each fragment is alone in its cell on a clean face, where a film that grows is crowded and rough. Energies are electronic, with no zero-point energy unless they say so. The slab is Ru32Si32, with its lowest 32 atoms held, in a cell of 0.97 nm² by 22.5 Å, with a dipole correction. Its k-mesh is 2×2 shifted for structures and 3×3 for energies, which are extrapolated from a Gaussian smearing of 0.2 eV. Each energy had a search for lower electronic states. rev-vdW-DF2's also tested for a magnet, and the other methods have spin only where it found one. Wavenumbers are with the slab held still, so by the reduced mass the stretch of a bond to one of its atoms is too low, by up to about half where that atom is much the lighter. Reactants and products are each at their lowest found, and apart, from runs that aren't among those timed here. For a metal complex that any cycle doses, a whole silane, H2, O2, O3 and N2O, that is only among the forms in which it lands from the gas. Free molecules and solids were relaxed in rev-vdW-DF2 too, in cells and meshes of their own, and each method has one cutoff for them and the slab. Atoms count as bonded within 1.22 times the sum of their covalent radii plus 0.1 Å, and hollows of different stacking aren't told apart.", "search": "The learned potential PET-MAD began 18 scans and 40 guesses with the bonds half made, and refined the lowest, which it also tried at 24 other places. Another learned potential climbed from 32 copies of the lowest tops. DFT tried 2 of the lowest paths, and a lower one may exist. Moves between sites and conformers are taken to be faster than the step. One calculator jumped between all these structures, which is the likely cause of any warning on its trajectory's energy.", "known_errors": ["Against 15 barriers of small molecules on Ru, Rh, Ir and NiAl, derived from measurements (three are those of functionals that match molecular beams, one of them RPBE), the mean absolute error was 0.41 eV (46% of the mean size) in rev-vdW-DF2, 0.50 (55%) in r²SCAN+rVV10, 0.35 (39%) in optB88-vdW and 0.16 (18%) in RPBE. On average rev-vdW-DF2 put the 7 from the gas 0.56 eV (77%) too low, the 5 splittings on the surface 0.29 eV (31%) too low and the 3 recombinations 0.28 eV (22%) too high. In rev-vdW-DF2, 29 differences between them of over 0.2 eV (0.87 on average) were 58% off, and 86% had the right sign. So rev-vdW-DF2 missed our pass mark (0.2 eV and 25%, with differences under 50% off and 85% right in sign). RPBE met it. Trends between faces are barely tested. No measured case had a halogen, a precursor or a large ligand, or was on Mo or a silicide.", "A random 162 steps were searched again on PET-MAD alone, about three times as hard and from another seed. In rev-vdW-DF2 its top was over 0.1 eV lower (about 14% of a typical barrier) in 24, and that much higher in 11. Only 10 of the lower ones were converged saddles that lead to the products, and those were at most 0.5 eV lower.", "As a test of the program alone, VASP made r²SCAN+rVV10 single points on the same structures for 1099 steps of smaller fragments without spin. Its barriers differed from our DFT code's by a mean 0.004 eV (0.6% of their mean size), and by at most 0.03."], "outcome": "The top is a saddle that was converged on DFT's forces, with a negative curvature along its mode. DFT relaxations from its two sides gave the structures before and after it. Those could stop at 0.05 eV/Å, so either may be a shelf and no true minimum.", "top_above_the_reactants_eV": {"rev-vdW-DF2": 0.35, "r²SCAN+rVV10": 0.44, "optB88-vdW": 0.36, "RPBE": 0.41, "range": "0.09 eV, 23% of their mean size (0.09 eV without RPBE)"}, "top_above_the_free_molecule_eV": {"rev-vdW-DF2": -1.21, "r²SCAN+rVV10": -1.34, "optB88-vdW": -1.01, "RPBE": -0.53, "range": "0.81 eV, 79% of their mean size (0.33 eV without RPBE)", "signs": "agree"}, "reaction_energy_eV": {"rev-vdW-DF2": 0.0, "r²SCAN+rVV10": 0.05, "optB88-vdW": -0.03, "RPBE": 0.03, "range": "0.08 eV, of values near zero (0.08 eV without RPBE)", "signs": "too near zero to tell"}, "rates": {"about": "By transition-state theory, at kT/h over the highest in free energy of the top and the two sides, with no tunnelling, diffusion or count of equivalent paths. Where two fragments meet, a constant is per site, and is to be multiplied by both coverages. The adsorbate's atoms vibrate harmonically on a rigid slab, with imaginary modes and those under 50 cm⁻¹ raised to that, which understates the entropy of what is loosely bound.", "°C": [200, 300, 400], "forward": {"rev-vdW-DF2_zero_point_change_to_the_top_eV": -0.07, "rev-vdW-DF2_prefactor_over_the_top_at_300_°C_per_s": "1.6e+13", "log10_rate_constant_per_s": {"rev-vdW-DF2": [10.1, 10.7, 11.2], "r²SCAN+rVV10": [9.2, 9.9, 10.5], "optB88-vdW": [10.1, 10.7, 11.2], "RPBE": [9.6, 10.3, 10.8], "range": [0.9, 0.8, 0.7], "range_without_RPBE": [0.9, 0.8, 0.7]}}, "backward": {"rev-vdW-DF2_zero_point_change_to_the_top_eV": -0.04, "rev-vdW-DF2_prefactor_over_the_top_at_300_°C_per_s": "8.7e+12", "log10_rate_constant_per_s": {"rev-vdW-DF2": [9.6, 10.2, 10.7], "r²SCAN+rVV10": [9.1, 9.8, 10.3], "optB88-vdW": [9.3, 10.0, 10.5], "RPBE": [9.3, 10.0, 10.5], "range": [0.5, 0.4, 0.4], "range_without_RPBE": [0.5, 0.4, 0.4]}}, "from_the_gas": {"about": "Of an ideal gas that is trapped at every collision, and then either leaves or takes this step, on 15 sites a nm².", "collisions_per_site_and_s_at_10_Pa": [14000.0, 13000.0, 12000.0], "log10_chance_per_collision": {"rev-vdW-DF2": [0.0, 0.0, 0.0], "r²SCAN+rVV10": [0.0, 0.0, 0.0], "optB88-vdW": [0.0, 0.0, 0.0], "RPBE": [0.0, 0.0, 0.0], "range": [0.0, 0.0, 0.0], "range_without_RPBE": [0.0, 0.0, 0.0]}}}, "in_rev-vdW-DF2": {"apart": {"SiH4*": "Si to 2 Ru; H to 1 Ru (×2)", "H*": "H to 1 Ru", "SiH3*": "Si to 2 Ru; H to 1 Ru"}, "along_the_path": {"before": {"eV_against_the_top_on_the_structures_mesh": -0.36, "parting_Si1–H5_Å": 1.8, "bonded": "Si to 2 Ru; H to 1 Ru (×2)"}, "top": {"eV_against_the_top_on_the_structures_mesh": 0.0, "parting_Si1–H5_Å": 3.26, "bonded": "Si to 2 Ru; H to 1 Ru (×2)"}, "after": {"eV_against_the_top_on_the_structures_mesh": -0.25, "parting_Si1–H5_Å": 4.29, "bonded": "Si to 2 Ru; H to 1 Ru (×2)"}}, "at_the_top": {"bonds_to_the_slab_Å": {"Si1–Ru(s)": [2.42, 2.56], "H4–Ru(s)": [1.74], "H5–Ru(s)": [1.69]}, "own_bonds_Å": {"Si1–H2": 1.5, "Si1–H3": 1.5, "Si1–H4": 1.71}, "bader_charge_e": -0.01, "bader_charges_e": {"Si1": 1.86, "H2": -0.64, "H3": -0.64, "H4": -0.45, "H5": -0.15}, "work_function_eV": {"clean": 5.14, "with_it": 5.07}, "d_band_centre_of_the_bonded_atoms_when_clean_eV": -1.33, "largest_move_of_a_slab_atom_Å": 0.15, "wavenumbers_cm-1": "485i 94 172 265 298 366 500 601 633 946 1129 1542 1571 2107 2112", "structure_Å": "Si1 0.00 0.00 2.00; H2 -0.97 0.72 2.89; H3 1.00 -0.66 2.90; H4 -0.97 -1.39 1.74; H5 1.85 2.57 1.23; Ru(s) 0.75 1.06 -0.04; Ru(s) -0.91 -1.30 0.00; Ru(s) 2.43 3.43 -0.11"}}, "doubts": ["Some of these results are doubtful; see the notes after them."], "notes_on_the_results": {"doubts": ["On PET-MAD the molecule broke as it landed in 7 of 32 tries, so it probably also has a faster way to split than this one."]}, "run_times": ["a search for a fragment's poses with the learned potential PET-MAD (69 atoms): 266 s on 16 vCPUs (AMD EPYC).", "a search for a step's saddles with the learned potential PET-MAD (69 atoms): 544 s on 16 vCPUs (AMD EPYC).", "rev-vdW-DF2 search for a saddle and its ends in our DFT code, with the learned potential PET-MAD choosing the steps (69 atoms): 1,491 s on 16 vCPUs (AMD EPYC).", "rev-vdW-DF2 relaxation of a slab in our DFT code (64 atoms): 22 s on 16 vCPUs (AMD EPYC).", "rev-vdW-DF2 single point on a slab in our DFT code, with a search for lower electronic states, 3 runs (64 to 69 atoms): 13 to 260 s each on 16 vCPUs (AMD EPYC).", "r²SCAN+rVV10 single point on a slab in our DFT code, with a search for lower electronic states, 2 runs (64 to 69 atoms): 57 to 122 s each on 16 vCPUs (AMD EPYC).", "optB88-vdW single point on a slab in our DFT code, with a search for lower electronic states, 2 runs (64 to 69 atoms): 25 to 46 s each on 16 vCPUs (AMD EPYC).", "RPBE single point on a slab in our DFT code, with a search for lower electronic states, 2 runs (64 to 69 atoms): 15 to 33 s each on 16 vCPUs (AMD EPYC).", "searches for saddles and their ends with a learned potential, and not DFT (69 atoms): 20 s on one shared H100.", "rev-vdW-DF2 force constants of an adsorbate by finite differences in our DFT code (69 atoms): 339 s on 16 vCPUs (AMD EPYC)."]}